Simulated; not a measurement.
{"formula": "Sc4GaSbN", "space_group": "Cmcm", "property": "plasma frequency and Fermi velocity", "method": {"name": "r²SCAN", "program": "The DFT code and BoltzTraP2 26.3.1", "known_error": "In our tests on 28 metals, its plasma frequencies missed the measured ones by 13% in the median and were mostly too high, most of all in the magnets Fe and FeSn, at 1.7 and 2.6 times the measured."}, "notes": ["BoltzTraP2 interpolated the bands from 910 irreducible k-points. The sums over the Fermi surface are at 300 K, without spin–orbit coupling. The plasma frequency is Drude's, unscreened. All electrons are taken to have one mean free path λ, which isn't calculated. Correlations that make electrons heavier are left out.", "These are the figures of the magnetic order that is given, and can change much with that order."], "caution": "The crystal's structure or ground state is in some doubt; see the notes after the results.", "structure": {"cell": {"a": 6.09, "b": 14.66, "c": 6.098}, "sites": [["Sc", "4c", 0, 0.0871, 0.25], ["Sc", "4c", 0, 0.4046, 0.25], ["Sc", "8d", 0.25, 0.25, 0], ["Ga", "4c", 0, 0.8884, 0.25], ["Sb", "4c", 0, 0.6041, 0.25], ["N", "4c", 0, 0.2463, 0.25]], "relaxed_in": "r²SCAN", "starting_structure": "a calculated one from the Alexandria database"}, "values": {"plasma_frequency_eV": 1.72, "rms_fermi_velocity_1e5_m_per_s": 2.02, "resistivity_times_mean_free_path_1e-16_ohm_m2": 35.4, "lowest_plasma_frequency_eV": 1.62, "highest_plasma_frequency_eV": 1.83, "resistivity_times_mean_free_path_along_best_axis_1e-16_ohm_m2": 30.1, "resistivity_times_mean_free_path_along_worst_axis_1e-16_ohm_m2": 42.9, "spin_polarisation_of_current_percent": 23}, "ground_state": {"method": "r²SCAN", "program": "dft", "energy_above_hull_meV_per_atom": 71, "magnetic_order": "ferromagnetic"}, "notes_on_the_results": {"notes": ["The plasma frequency is 1.83 eV along a, 1.70 along c and 1.62 along b, with a root mean square of 1.72.", "The resistivity times λ is 30.1 × 10⁻¹⁶ Ω m² along a, 35.4 along c and 42.9 along b, with a harmonic mean of 35.4.", "The mean plasma frequency is 1.35 eV for the majority spin and 1.07 eV for the minority spin, which add in squares. In these sums the two spins have 0.37 and 0.18 states per eV and atom, with root-mean-square velocities of 1.93 and 2.20 × 10⁵ m/s. With one relaxation time, the current's spin polarisation is 23%, in favour of the majority spin.", "The remaining notes are on the crystal's structure and ground state.", "DFT often gives a metal weak moments that the real one lacks, so this one's may not be real."]}, "run_times": {"this_property": ["r²SCAN single point with band energies, 8 runs (14 atoms, 320 k-points, spin-polarised): from 36 s (bands at 62 k-points) to 3.4 min (bands at 320 k-points) on 16 vCPUs, summing to 10 min.", "BoltzTraP2, band interpolation and Boltzmann transport, 4 runs (14 atoms, 14 bands): from 3 s (62 irreducible k-points) to 9 s (910 irreducible k-points) on 4 vCPUs (AMD EPYC), summing to 19 s.", "Together these used 2.8 vCPU-hours."]}}